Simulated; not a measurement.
{"formula": "C8H24FeGe4N2S10", "space_group": "I-4", "property": "piezoelectric response", "method": {"name": "r²SCAN+rVV10, from the Berry phases and stresses of strained cells, the Born charges and the vibrations at Γ, at 0 K, with those charges from Berry phases, and with the electronic permittivity in HSE06, in its magnetic order", "program": "dft", "known_error": "In our tests of r²SCAN on three crystals like wurtzite, d₃₃ was 2 to 20% from the measured one, and a soft crystal's coefficients, or those whose electrons' and atoms' parts largely cancel, can be much further off; none of those tests was on a magnet."}, "notes": ["The coefficients are the independent ones of one domain, in Voigt's notation, with x along a and y in the plane of a and b. e is for a held strain, and d for a free crystal. Both change sign in the inverted crystal.", "The remaining notes are on the crystal's structure and ground state.", "Without a U, the gap in r²SCAN+rVV10 of a compound with moments on an open d shell can be several times too narrow.", "r²SCAN+rVV10 can choose the wrong magnetic order, or give one to a crystal that really has none."], "caution": "Some of these results are doubtful; see the notes after them.", "structure": {"cell": {"a": 9.368, "c": 14.181}, "sites": [["N", "2a", 0, 0, 0], ["N", "2c", 0, 0.5, 0.25], ["H", "8g", -0.0265, 0.151, 0.1058], ["H", "8g", 0.0702, 0.8539, 0.8966], ["H", "8g", 0.0628, 0.6414, 0.1445], ["H", "8g", 0.1014, 0.6244, 0.3536], ["H", "8g", 0.0501, 0.283, 0.2343], ["H", "8g", 0.2003, 0.9001, 0.9838], ["Fe", "2b", 0, 0, 0.5], ["Ge", "8g", 0.0684, 0.6797, 0.6603], ["C", "8g", 0.0306, 0.3748, 0.1889], ["C", "8g", 0.06, 0.1146, 0.0609], ["S", "4f", 0, 0.5, 0.5653], ["S", "8g", 0.1152, 0.2461, 0.7479], ["S", "8g", 0.146, 0.1592, 0.421]], "relaxed_in": "r²SCAN+rVV10", "starting_structure": "a calculated one from the Materials Project"}, "values": {"largest_longitudinal_e_C_per_m2": null, "largest_longitudinal_d_pC_per_N": null, "largest_shear_d_pC_per_N": null, "size_of_hydrostatic_d_pC_per_N": null, "largest_longitudinal_g_mV_m_per_N": null, "largest_thickness_coupling_k2_percent": null, "largest_shear_thickness_coupling_k2_percent": null, "largest_clamped_film_e31f_C_per_m2": null, "largest_harvesting_figure_GPa": null, "e_C_per_m2": null, "d_pC_per_N": null}, "ground_state": {"method": "r²SCAN+rVV10", "program": "dft", "energy_above_hull_meV_per_atom": 60, "magnetic_order": "antiferromagnetic"}, "notes_on_the_results": {"notes": ["Perturbation theory here doesn't take r²SCAN with spin, so the electronic permittivity, on which k² and g rest in part, is HSE06's. In our tests HSE06's electronic permittivity was 5% below the measured one in MnO, and 7 to 25% below PBEsol+U's in four oxides. A soft polar vibration may need a finer k-mesh than this calculation has, so the values are less certain than usual. The H nuclei's zero-point motion is left out, and can change the response greatly where a hydrogen bond is short or a group of atoms turns easily.", "The numbers that follow are only as calculated, and are too unsure to count as results. A small error in the forces would change the coefficients e by more than a quarter, through several vibrations together. A soft polar vibration may need a finer k-mesh than is used for a cell of this size, so the error allowed for is 3 times the usual one.", "Piezoelectric stress coefficients, with x along a and y in the plane of a and b: e₁₄ = −0.06, e₁₅ = −0.01, e₃₁ = 0.03 and e₃₆ = −0.10 C/m². Strain coefficients, for a free crystal, as calculated but too unsure to count: d₁₄ = −4.9, d₁₅ = −0.8, d₃₁ = 1.1 and d₃₆ = −12.0 pC/N.", "Elastic constants, with the atoms free and no field: C₁₁ = 31.9, C₁₂ = 8.8, C₁₃ = 15.6, C₃₃ = 26.7, C₄₄ = 12.8, C₆₆ = 8.6 and C₁₆ = −0.4 GPa.", "The longitudinal e is largest in size along (x, y, z) = (0.58, 0.58, 0.58), at −0.09 C/m². Of that, +0.20 comes from the electrons with the atoms held, and −0.29 from the atoms' shifts.", "The coupling k² of a plate's longitudinal thickness vibration is too unsure to count as a result, since a strain or a vibration is so soft that a small error in its stiffness would change it by more than a quarter. A shear thickness vibration's k² is too unsure to count as a result, since a small error in the forces would change it by more than a quarter.", "In a film that its substrate holds in the plane, the transverse coefficient e₃₁,f, which is the charge on its faces for a stretch in the plane, is up to 0.11 C/m² in size, with the film's normal along c. With that normal, e₃₁,f is −0.11 C/m² for a stretch along (x, y, z) = (0.60, 0.80, 0.00), against +0.11 for one across that. Of the −0.11, +0.20 comes from the electrons with the atoms held, and −0.31 from the atoms' shifts. The harvesting figure e₃₁,f²/ε is up to 0.25 GPa, with the normal along c.", "The strain coefficients d are too unsure to count one by one, since together they would change by more than a quarter with C₁₁, C₂₂, … C₆₆ each 1 GPa stiffer and the vibrations stiffer by their likely error. Most of that change comes from the vibrations, the lowest of which is at 32 cm⁻¹. So stiffened, the largest longitudinal d would be 1.8 pC/N, a plate's largest voltage coefficient g would be 38.6 mV m/N and the largest shear coefficient would be 5.7 pC/N. The crystal isn't polar, so an equal pressure on all sides gives no polarisation.", "Those oversensitive figures came out as follows: the longitudinal k² 0.5%, the shear k² 1.4%, the largest longitudinal d 4.2 pC/N, a plate's largest g 84.6 mV m/N and the largest shear coefficient 12.2 pC/N.", "The lowest vibration at Γ, at 32 cm⁻¹, is too near zero to tell whether the crystal would distort.", "A comparison in PBEsol, with a U of 3.5 eV on Fe, without dispersion forces, on the crystal relaxed again, gave no result. A small error in the forces would change the coefficients e by more than a quarter, through several vibrations together. That relaxation, and any run in PBEsol with phonons or Berry phases, count in this record's times, but not in its values.", "The remaining notes are on the crystal's structure and ground state.", "The spins lie 9.4 Å or more apart and hardly couple, so they would be paramagnetic at all but the lowest temperatures."]}, "run_times": {"this_property": ["r²SCAN+rVV10 finite-difference Γ-point phonons with their ground state (98 atoms, 36 k-points, spin-polarised): 2.9 h on 16 vCPUs (Intel Xeon).", "r²SCAN+rVV10 single point with Berry-phase polarisation, 81 runs (98 atoms, 48 k-points, spin-polarised): 33 s to 7.5 min each on 16 vCPUs, summing to 5.1 h.", "HSE06 single point (98 atoms, 8 k-points, spin-polarised): 7.7 min on 16 vCPUs (Intel Xeon).", "HSE06 DFPT permittivity and Born charges with their ground state (98 atoms, 8 k-points, further k-points of its own for the field's response, spin-polarised): 37 min on 32 vCPUs (Intel Xeon).", "PBEsol+U single point, 2 runs (98 atoms, 8 k-points, spin-polarised): 23 to 38 s each on 16 vCPUs (Intel Xeon).", "PBEsol+U search for the lowest filling of the orbitals (98 atoms, 4 k-points, spin-polarised, light settings): 25 s on 16 vCPUs (Intel Xeon).", "PBEsol+U relaxation, 2 runs (98 atoms, spin-polarised): 72 s (8 k-points, 9 steps) and 72 s (36 k-points, 2 steps) on 16 vCPUs (Intel Xeon).", "PBEsol+U single point with band energies, 3 runs (98 atoms, 36 k-points, spin-polarised): from 3.5 min (bands at 56 k-points) to 6.0 min (bands at 53 k-points) on 16 vCPUs (Intel Xeon), summing to 13 min.", "PBEsol+U DFPT Γ-point phonons, permittivity and Born charges with their ground state (98 atoms, 18 k-points, further k-points of its own for the field's response, spin-polarised): 21 min on 16 vCPUs (AMD EPYC).", "PBEsol+U single point with Berry-phase polarisation, 5 runs (98 atoms, 18 k-points, spin-polarised): 21 to 68 s each on 16 vCPUs, summing to 3.4 min.", "Together these used 161 vCPU-hours."]}}